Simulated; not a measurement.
{"formula": "Gd2Co2Hg", "space_group": "Cmmm", "property": "Mössbauer parameters", "of": {"nucleus": "155Gd"}, "method": {"name": "r²SCAN", "program": "dft", "known_error": "In our tests its isomer shifts missed 17 measured ones by 0.02 mm/s on average, of a range of 0.7."}, "notes": ["The parameters are for atoms at rest. Velocities are for the γ ray of 86.5 keV. The coupling is eQVzz, for the ground level's tabulated quadrupole moment Q of +1270 mb (Stone, IAEA, INDC(NDS)-0833, 2021).", "The isomer shift is against a source in SmPd₃, from the density at the nucleus by a straight line that is fitted to the measured shifts of 17 sites. Thirteen of those sites are in closely related silicides, and none is in an oxide. In our tests on three metals, Vzz was 0.4 to 1.6 times the measured one.", "Spin–orbit coupling is left out, which can move the gradients at and beside Gd and Hg. In our tests it moved some heavy elements' by next to nothing, and Bi's in Bi₂Se₃ by over half.", "The gradients are those of the magnetic state, whose order, uneven filling of the orbitals or slight distortion can give a site a gradient or an asymmetry that the structure's symmetry forbids.", "The remaining notes are on the crystal's structure and ground state.", "r²SCAN puts the magnetic metals Cr, Fe and Co too low in energy beside many of their compounds, so one that has been made can seem unstable, most of all where that element is among its competing phases.", "r²SCAN can give a metal moments that are too large, or that the real one lacks, and can choose the wrong order."], "values": {"sites": {"Gd": {"isomer_shift_mm_per_s": 0.21, "quadrupole_coupling_mm_per_s": -3.42, "Vzz_1e21_V_per_m2": -7.77, "asymmetry": 0.43, "Vzz_axis": "along c"}}}, "structure": {"cell": {"a": 3.836, "b": 13.793, "c": 3.963}, "sites": [["Gd", "4i", 0, 0.1346, 0], ["Co", "4j", 0, 0.2907, 0.5], ["Hg", "2c", 0.5, 0, 0.5]], "relaxed_in": "r²SCAN", "starting_structure": "a calculated one, made by putting other elements into a structure from the Materials Project or the Crystallography Open Database and relaxing it with the learned potential PET-OMat"}, "ground_state": {"method": "r²SCAN", "program": "dft", "energy_above_hull_meV_per_atom": 14, "magnetic_order": "ferrimagnetic"}, "notes_on_the_results": {"notes": ["No hyperfine field is given, since in our tests at Eu and Gd its contact part was 3 to 8 times the whole measured field."]}, "run_times": {"this_property": ["r²SCAN single point with electric field gradients, 2 runs (5 atoms, spin-polarised): 91 s (3,822 k-points) and 1.8 min (1,728 k-points) on 16 vCPUs (Intel Xeon)."]}}